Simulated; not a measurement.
{"formula": "NiCo2S4", "space_group": "Fd-3m", "property": "Raman spectrum", "method": {"name": "harmonic modes at Γ, from force constants by perturbation theory in r²SCAN", "program": "The DFT code, with our own scripts for the modes and their symmetries", "known_error": "In our tests on 8 metals, half of 23 measured Raman lines were met within 2.1%, but three were 13 to 15% off."}, "notes": ["Only a few kinds of bond are examined in naming a mode's motion, so it may also stretch others.", "The lines' areas aren't calculated.", "The k-points can move a metal's low modes far: in our tests a denser mesh raised one by half in one metal, and made a large imaginary one real in another."], "caution": "Some of these results are doubtful; see the notes after them.", "structure": {"origin_choice": 2, "cell": {"a": 9.299}, "sites": [["Ni", "8a", 0.125, 0.125, 0.125], ["Co", "16d", 0.5, 0.5, 0.5], ["S", "32e", 0.259, 0.259, 0.259]], "relaxed_in": "r²SCAN", "starting_structure": "a calculated one from the Materials Project"}, "values": {"lines_allowed_by_symmetry": 5, "strongest_line_cm-1": null, "strongest_line_percent_of_area": null, "strongest_line_efficiency_1e-9_per_cm_per_sr": null, "total_efficiency_1e-9_per_cm_per_sr": null, "lines": [{"frequency_cm-1": 168, "symmetry": "T2g", "kinetic_energy_and_motion": "Ni 80%, S 20%"}, {"frequency_cm-1": 260, "symmetry": "Eg", "kinetic_energy_and_motion": "S 100%"}, {"frequency_cm-1": 334, "symmetry": "T2g", "kinetic_energy_and_motion": "S 83%, Ni 17%; stretches Ni–S and Co–S"}, {"frequency_cm-1": 378, "symmetry": "T2g", "kinetic_energy_and_motion": "S 97%"}, {"frequency_cm-1": 415, "symmetry": "A1g", "kinetic_energy_and_motion": "S 100%; stretches Ni–S and Co–S"}], "optical_modes_by_where_symmetry_allows_them": {"Raman": "A1g + Eg + 3T2g", "infrared": "4T1u", "neither Raman nor infrared": "2A2u + 2Eu + T1g + 2T2u"}}, "ground_state": {"method": "r²SCAN", "program": "dft", "energy_above_hull_meV_per_atom": 0, "magnetic_order": "none"}, "notes_on_the_results": {"notes": ["In r²SCAN the crystal has no gap, so any laser would be in resonance.", "A separate calculation of its harmonic spectrum, by frozen waves, found no imaginary mode at its own wavevectors."]}, "run_times": {"this_property": ["r²SCAN DFPT Γ-point phonons with their ground state (14 atoms, 432 k-points): 6.6 min on 16 vCPUs (AMD EPYC)."]}}